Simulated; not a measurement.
{"film": "amorphous InGaZnO₄", "defect": "one added H", "method": "Plane-wave PAW DFT in VASP 6.6.1, with the potentials In_d, Ga_d_GW, Zn, O and H, at 450 eV, in a periodic amorphous cell of about 72 metal atoms, made self-consistent at the one k-point (¼, ¼, ¼). Each run begins with a rough one in PBEsol, which in a charged cell gives a BRMIX warning, as it starts from neutral atoms. Every run is a single point at a structure that r²SCAN relaxed in our DFT code, in a cell that a learned potential had quenched. A defect's structure is a minimum from a search about one site. It needn't be the lowest there, nor its charge the stable one. The cell has one defect for about 100 O, and a uniform background cancels any charge. Its O are matched to the perfect film's by the least movement, which also names any vacant site, and a distance from the defect is from the nearest of that site and its H. r²SCAN and LAK are meta-GGAs, and HSE06 is a screened hybrid. A shift is a core electron's binding energy, as XPS sees it, less its element's mean in the perfect cell. An initial-state shift has no hole, and is that of the depth of r²SCAN's 1s level, for the metals too. A shift with the hole comes from the cost in total energy of taking an electron from one atom's O 1s, In 3d, Ga 2p or Zn 2p shell and out of the cell, while the valence electrons relax, without spin, and the atoms and the other core electrons are held. That cost less the 1s level's depth is set against its mean over eight O, or two atoms of that metal, drawn at random from the perfect cell, and the difference is added to the initial-state shift. A defect's cell is aligned with the perfect one on the levels of the half of the atoms that lie furthest from the defect. The atoms described are any hydroxyl's O, the nearest metal to any H on metal and, where electrons are trapped, the nearby metal or pair of metals whose spheres gain most s electrons in r²SCAN. Beside an H, those must also match the metals that hold the electrons in our DFT code. If that leaves no O or no metal, the most changed one is added, which is that within 4 Å whose 1s level the defect moves most, up or down. In, Ga and Zn count as bonded to O within 2.65, 2.35 and 2.5 Å, and to H within 2.45, 2.2 and 2.25, and H to O within 1.3.", "film's_making": "The film is modelled by 8 cubic, periodic and stoichiometric cells of 168 atoms, with no surface and no hydrogen of their own. A learned potential cooled each from a melt, at 10 K/ps from 1,900 to 700 K, at no pressure. r²SCAN relaxed the cells to zero pressure, though a cube keeps a shear stress of about 1 GPa, and aged them: it put a vacancy (neutral, and +2) or a proton at each O, or a hydride beside each metal atom, relaxed, undid that and relaxed again, and kept any form that was over 0.04 eV lower with no O–O or metal–metal bond. A wider search can still find lower ones. A sputtered or ALD film isn't made so, and its structure may differ.", "known_errors": "An initial-state shift can have the wrong sign beside a defect: in our first 450 or so defects, r²SCAN's hole added 0.4 to 1.0 eV at a hydroxyl, and took 0.3 to 1.0 eV from a metal with trapped electrons, 0.2 ± 0.1 from a hydride's metal and 0.1 ± 0.2 from an O beside a vacancy. Beside a charged defect that was alone, with no free carriers, the shifts would be roughly 0.2 eV higher for each positive charge and lower for each negative one, which can be 100% of them, and that isn't added. The few drawn atoms leave the zero of the shifts with a hole unsure by about 0.04 eV, or 8% of a shift of 0.5 eV. In five defects' cells, a cutoff of 600 eV or four k-points moved r²SCAN's shifts by at most 0.01 eV, or 2% of their mean size. Between gases, such shifts were within about 5% of those of PySCF with all electrons, though each metal had only two or three gases. No larger cell was tried, and no second code has repeated a film.", "lab_check": "Against hydroxyls' measured O 1s shifts in eight crystalline hydroxides and oxyhydroxides, r²SCAN's were 14% (0.16 eV) off on average, mostly too small, which passes our bar of 25%. LAK's and HSE06's were 12% off. In amorphous InGaZnO₄, ZnGa₂O₄ and ZnAl₂O₄, seven separations of O 1s from a metal's line, less the same in that metal's own oxide, were 92% (0.23 eV) off in r²SCAN, which misses that bar, though the sources themselves scatter by 0.1 to 0.3 eV. The shifts of metal–metal bonds in GaSe and InSe had the right sign and were 33% too small, but are too few for a test. No shift at a vacancy or a hydride was checked.", "series": "XPS shifts: added H atoms in amorphous InGaZnO₄", "cell": {"name": "cell 2, site 134", "atoms_with_no_defect": "In24 Ga24 Zn24 O96", "side_Å": 12.93, "film's_density_g/cm³": 5.84}, "charge": "−1", "hydrogen_is": "H on metal", "atoms_within_4_Å_of_the_defect_or_described_below,_by_their_numbers_in_this_cell,_xyz_in_Å": "H 168: 0.00 0.00 0.00; Ga 46: -0.08 -0.64 -1.58; Zn 62: -0.90 -0.27 1.52; O 152: 0.52 -2.37 -0.92; O 102: -2.21 1.36 -0.05; O 160: -1.91 -1.43 -1.13; O 146: 0.20 0.96 2.51; O 125: -0.86 1.14 -2.32; O 96: 1.52 0.16 -2.42; O 157: 2.09 -1.23 1.53; Ga 41: -1.07 2.48 -1.04; Zn 55: 1.01 2.37 1.37; O 84: -1.11 -2.23 1.54; O 76: 0.56 2.85 -0.37; Ga 31: -3.06 -0.03 -0.89; In 14: 1.03 -2.98 1.24; Zn 52: -1.38 -3.18 -0.14; O 89: -2.69 0.22 2.33; In 16: 3.37 0.44 -1.52; O 91: -0.74 -1.22 -3.45; In 13: 2.04 0.12 3.13; Ga 26: -2.84 1.96 1.64; Ga 28: 0.83 1.51 -3.49", "about_this_form": ["This form came from a search for H on metal, which usually isn't the lowest at this charge: in r²SCAN a hydroxyl beside a metal–metal bond is often lower."], "atoms": [{"line": "O 1s of atom 91", "is": "the most changed O within 4 Å", "neighbours_(and_how_many_O_each_metal_has)": "Ga at 1.96 Å (5 O), Ga at 2.07 Å (5 O), In at 2.21 Å (5 O), In at 2.22 Å (6 O)", "from_the_defect_Å": 3.74, "in_the_perfect_film": "Ga at 1.91 Å (5 O), Ga at 1.95 Å (5 O), In at 2.23 Å (6 O), In at 2.24 Å (5 O)", "moved_from_there_Å": 0.1, "initial-state_shift_in_r²SCAN_eV": -0.13, "of_which_the_change_from_the_perfect_film_eV": -0.28, "shift_with_the_hole_eV": {"r²SCAN": -0.12, "LAK": -0.11, "HSE06": -0.11}}, {"line": "Ga 2p of atom 46", "is": "the nearest metal to an H on metal", "neighbours": "O at 1.95, 1.97, 2.05, 2.07 and 2.07 Å; H at 1.70 Å; nearest metal Ga at 3.02 Å", "from_the_defect_Å": 1.7, "in_the_perfect_film": "O at 1.85, 1.91, 1.93, 1.94 and 2.07 Å; nearest metal Ga at 3.05 Å", "moved_from_there_Å": 0.29, "initial-state_shift_in_r²SCAN_eV": -0.09, "of_which_the_change_from_the_perfect_film_eV": -0.2, "shift_with_the_hole_eV": {"r²SCAN": -0.34, "LAK": -0.28, "HSE06": -0.34}}], "other_atoms_within_4_Å": {"columns": "the atom (and its neighbours), its distance from the defect in Å, its initial-state shift in r²SCAN, and the change in that from the perfect film, in eV", "rows": ["Zn 62 (3 O and 1 H, was 4 O) 1.79 0.25 -0.02", "O 152 (In2GaZn, was In2Ga) 2.60 -0.42 -0.01", "O 102 (Ga3) 2.60 0.47 -0.03", "O 160 (InGa2Zn) 2.64 0.00 -0.18", "O 146 (InZn3) 2.70 -0.30 -0.23", "O 125 (InGa3, was InGa2) 2.72 -0.23 -0.07", "O 96 (InGa2) 2.86 -0.02 -0.14", "O 157 (In3) 2.87 -0.05 0.06", "Ga 41 (4 O) 2.90 0.04 -0.02", "Zn 55 (4 O) 2.91 -0.11 -0.03", "O 84 (InGaZn2) 2.93 0.15 -0.07", "O 76 (InGaZn) 2.93 -0.36 -0.04", "Ga 31 (4 O) 3.18 0.00 -0.06", "In 14 (6 O) 3.39 -0.01 -0.04", "Zn 52 (5 O, was 4 O) 3.47 0.06 -0.39", "O 89 (Ga2Zn) 3.56 -0.31 -0.09", "In 16 (5 O) 3.72 0.03 0.03", "In 13 (6 O) 3.74 0.04 0.03", "Ga 26 (5 O) 3.82 0.34 0.01", "Ga 28 (5 O, was 4 O) 3.90 -0.01 -0.11"]}, "initial-state_shifts_in_r²SCAN_of_the_cell's_96_O": {"mean_change_from_the_perfect_film_of_the_11_within_4_Å_eV": -0.1, "greatest_eV": {"here": 0.63, "at_the_same_sites_in_the_perfect_film": 0.64}, "number_over_+0.8_eV": {"here": 0, "at_the_same_sites_in_the_perfect_film": 0}}, "rough_addition_to_the_shifts_beside_the_defect_if_it_were_alone,_with_no_background_or_free_carriers,_as_a_point_charge_in_the_film's_calculated_static_permittivity_eV": -0.2, "mean_seconds_for_one_hole_on_16_vCPUs,_with_the_last_two_starting_from_r²SCAN's_orbitals": {"the start in PBEsol": 324, "r²SCAN": 502, "LAK": 659, "HSE06": 3392}, "run_times": ["r²SCAN ground state, with core levels and field gradients, in VASP, 2 runs (168 to 169 atoms): 866 to 1,333 s each on 16 vCPUs (AMD EPYC).", "single points with a core hole in r²SCAN, then LAK, then HSE06, in VASP, 2 runs (169 atoms): 4,737 to 5,019 s each on 16 vCPUs (AMD EPYC, Intel Xeon).", "LAK ground state, with core levels and field gradients, in VASP (169 atoms): 659 s on 16 vCPUs (Intel Xeon).", "HSE06 ground state, with core levels and field gradients, in VASP (169 atoms): 5,025 s on 16 vCPUs (AMD EPYC)."]}